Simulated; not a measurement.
{"material": "amorphous SiO₂/largely crystalline HfO₂ with an oxide layer of 50% Ca and 50% Sm", "family": "dipole layers between amorphous silica and largely crystalline hafnia", "design": {"dopant": "Sm", "codopant": "Ca", "share": 50}, "added_cations_1e14_per_cm2": {"Ca": 3.63, "Sm": 3.63}, "method": "Learned potentials made this structure. NEP89 quenched the two films, and PET-MAD relaxed them, and then, with every mass set to 25 u, melted the middle of the stack at 5000 K, held it at 3200 K for 4.5 ps, cooled it to 1400 K in 9 ps and then to 100 K, and relaxed it. r²SCAN in our DFT code at 500 eV (PAW, Γ point, dipole correction) then relaxed it for up to 12 steps, towards 0.12 eV/Å. Atoms tagged 0 stayed where the potentials put them, and those tagged 2 moved as one body. The undoped stacks' and crystalline oxides' values were calculated beforehand in our DFT code, with the same PAW files. A threshold shift is the vacuum step of a blank, which is the same stack with a layer of HfO₂, less this stack's. The learned potential is poor for open 4f shells, so it melted Y in place of Sm, and only the DFT relaxation tells the two apart. There Sm is trivalent, with its 4f electrons held in the core, so their levels are left out of the gap.", "check_against_measurements": "This method missed its check: for six elements, differences between mean shifts were 0.32 V off, where 0.25 was allowed and predicting no change gives 0.44. That supports a large change's direction, and not its size. The other quantities are unchecked. No measured shift was compared for Ca. No measured shift was compared for Sm.", "limits": "There is no silicon channel, gate metal or fixed charge, and the layer was put at the interface by hand. The potentials have no explicit long-range electrostatics. PET-MAD's energies favour large dipoles more than r²SCAN's do, so it probably exaggerates differences between layers. The slab's free faces can set its gap. The melt's height is fixed by an assumed volume for each oxide, which the added thickness mostly repeats.", "note": "This is one small glass. Its step scatters from glass to glass by 0.6 to 1.2 V, depending on the layer, so only the mean of many is a prediction. A state's shares are as our DFT code divides it among the atoms, and another division would give other shares.", "caution": "Some of these results are doubtful; see the notes after them.", "zero_of_the_shifts": "The blank only adds HfO₂ to HfO₂, which should shift nothing, yet its vacuum step lies 0.26 ± 0.05 V from that of the stack with no layer, for an unknown cause. So the zero of these shifts is unsure by about that much, and those from the blank were mostly more negative than the measured ones.", "threshold_shift_of_all_cells_V": {"mean": -0.645, "standard_error": 0.078, "cells": 128, "mean_from_the_stack_with_no_layer": -0.38}, "r2SCAN": {"vacuum_step_hafnia_less_silica_eV": -0.813, "slab_gap_eV": 4.143, "highest_filled_state_shares": {"O": 0.94, "Si": 0.0, "Hf": 0.03, "Sm": 0.02, "Ca": 0.0}, "lowest_empty_state_shares": {"O": 0.39, "Si": 0.0, "Hf": 0.61, "Sm": 0.0, "Ca": 0.0}, "threshold_shift_V": -0.583, "largest_force_left_eV_per_angstrom": 0.068, "dopants": {"Ca": {"effective_coordination_number": 5.19, "oxygen_bond_angstrom": 2.35, "share_of_its_oxygens_on_Si": 0.59, "share_of_its_oxygens_on_Hf": 0.45}, "Sm": {"effective_coordination_number": 5.17, "oxygen_bond_angstrom": 2.333, "share_of_its_oxygens_on_Si": 0.33, "share_of_its_oxygens_on_Hf": 0.67}}, "Si_O_Si_bridges": 43, "oxygens_on_one_Si": 10, "O_O_bonds": 0}, "structure_from_the_learned_potentials": {"cell_angstrom": [10.5, 10.5, 29.0], "elements": "O O Si O Si O O O O O Si Si O O O O O O O Si O O Si O O O O O Si O O O O Si O Si O Si O O Si O O O Si O O O Si O Si Si Si Si Si O O O O O O O O O Si Si Si Si O Si O Si O O O Hf O O O O O O O Hf Hf O O O O O Hf Hf O O O O O O Hf Hf O O Hf O Hf O O Hf Hf O Hf Hf O O Hf O Hf O O Hf O O O O O O Hf O Hf O O Hf O O O Hf O Hf Hf O O Hf Hf O O O Sm Ca Sm Ca O Sm Ca O Sm O O O O Ca O O", "tags": "111011001000011111000100110010101011101010011011010000000011000001111111212212121112222111212211112111111221122112221222212122221122111211222112111111111111111111", "positions_angstrom": [[1.723, 3.504, 11.902], [10.267, 4.65, 9.619], [1.316, 0.653, 9.345], [2.556, 7.418, 8.761], [3.949, 1.205, 14.298], [0.466, 1.252, 12.384], [2.048, 0.667, 7.934], [3.734, 3.728, 6.001], [1.319, 9.616, 9.885], [0.396, 8.59, 7.717], [4.088, 7.032, 8.411], [5.14, 9.681, 6.882], [4.251, 5.845, 7.324], [0.661, 1.862, 16.303], [4.758, 10.309, 13.934], [7.114, 4.408, 12.645], [0.11, 7.31, 9.868], [0.976, 5.878, 11.769], [7.866, 5.01, 7.612], [4.957, 4.532, 6.685], [5.914, 10.472, 8.084], [8.213, 10.478, 9.369], [1.022, 4.642, 8.574], [4.654, 8.32, 7.621], [8.841, 2.377, 13.572], [6.329, 8.916, 10.251], [7.579, 8.41, 7.912], [7.849, 2.363, 8.351], [1.876, 1.923, 11.945], [9.134, 9.117, 5.84], [2.993, 1.547, 13.032], [1.551, 3.405, 7.663], [7.082, 4.434, 9.952], [1.189, 8.236, 9.065], [8.73, 10.446, 12.716], [10.28, 5.949, 10.652], [4.577, 8.305, 12.223], [7.139, 3.821, 8.431], [3.586, 5.373, 12.12], [9.204, 5.132, 5.469], [2.296, 4.926, 11.351], [6.347, 9.361, 5.806], [3.873, 10.435, 6.209], [2.252, 4.902, 9.673], [9.359, 1.422, 12.397], [7.524, 7.031, 5.725], [6.459, 6.604, 11.647], [10.365, 1.352, 9.088], [2.306, 0.413, 6.351], [2.208, 1.436, 10.439], [7.704, 5.474, 6.063], [7.001, 9.549, 8.907], [0.225, 5.644, 5.856], [2.143, 3.384, 6.121], [7.676, 8.526, 6.287], [5.615, 3.677, 7.902], [6.231, 4.824, 5.657], [2.024, 1.841, 5.617], [4.786, 6.87, 9.831], [8.732, 1.96, 10.977], [0.423, 7.21, 5.4], [0.58, 5.734, 7.45], [1.295, 9.807, 5.685], [1.266, 4.502, 5.292], [0.193, 8.676, 6.125], [5.496, 7.741, 11.004], [7.352, 5.247, 11.324], [8.783, 1.475, 9.421], [8.88, 5.829, 11.412], [8.867, 9.293, 13.911], [9.487, 7.904, 13.504], [4.042, 8.78, 13.751], [9.193, 6.857, 21.874], [9.216, 2.816, 18.041], [7.443, 9.61, 23.647], [5.696, 8.321, 23.267], [2.589, 7.737, 18.373], [2.197, 4.337, 21.684], [5.333, 7.68, 18.84], [3.947, 1.927, 23.706], [6.742, 7.726, 16.693], [9.054, 8.211, 17.729], [5.449, 2.714, 18.206], [9.199, 3.078, 23.272], [0.444, 0.493, 22.173], [5.701, 4.329, 21.687], [0.449, 1.927, 23.701], [6.905, 4.8, 15.234], [0.411, 0.272, 20.02], [7.387, 5.548, 20.038], [9.194, 8.322, 23.266], [9.234, 9.47, 19.551], [3.94, 9.611, 23.642], [7.444, 7.169, 23.694], [7.458, 3.068, 19.778], [7.113, 2.064, 16.294], [7.611, 8.255, 19.805], [0.418, 3.047, 19.828], [7.445, 5.738, 22.167], [7.486, 6.818, 18.336], [7.455, 0.331, 20.042], [1.791, 10.438, 17.884], [5.865, 9.392, 19.581], [3.919, 5.026, 19.931], [0.442, 1.648, 18.277], [3.942, 7.171, 23.693], [3.945, 4.366, 23.639], [2.015, 4.321, 19.498], [7.504, 1.684, 18.269], [0.44, 9.612, 23.638], [3.943, 5.74, 22.167], [0.522, 6.969, 17.902], [9.199, 5.69, 18.076], [7.449, 1.925, 23.708], [3.945, 0.493, 22.179], [0.446, 4.368, 23.635], [5.723, 3.661, 16.233], [5.699, 9.58, 21.689], [2.196, 6.86, 21.869], [5.699, 3.075, 23.274], [2.198, 1.607, 21.885], [6.356, 10.314, 17.744], [5.694, 6.854, 21.877], [0.349, 8.235, 19.551], [2.192, 9.583, 21.684], [9.197, 4.332, 21.684], [2.198, 3.079, 23.27], [5.698, 1.604, 21.892], [7.848, 9.379, 16.562], [9.069, 0.262, 17.945], [9.196, 1.608, 21.888], [7.446, 0.49, 22.18], [0.454, 5.571, 20.041], [9.599, 9.938, 15.255], [3.981, 10.336, 19.816], [2.194, 8.323, 23.263], [0.927, 7.862, 16.213], [5.79, 4.258, 19.551], [0.444, 5.742, 22.162], [7.449, 4.366, 23.642], [9.189, 9.583, 21.687], [9.24, 4.229, 19.535], [2.108, 9.3, 19.5], [0.445, 7.172, 23.689], [0.326, 4.89, 14.837], [2.444, 9.011, 13.952], [1.276, 10.093, 15.706], [5.219, 5.602, 13.606], [8.768, 4.437, 14.207], [3.853, 1.104, 17.817], [3.123, 1.001, 15.652], [4.4, 6.862, 17.011], [0.949, 7.017, 14.043], [1.607, 5.233, 17.686], [1.768, 3.766, 16.027], [2.334, 2.727, 18.236], [3.982, 4.709, 15.909], [5.042, 2.384, 14.56], [7.35, 9.386, 14.581], [6.946, 1.164, 14.189], [4.488, 7.613, 14.807], [6.009, 5.266, 17.781]]}, "structure_after_r2SCAN": {"cell_angstrom": [10.5, 10.5, 29.0], "elements": "O O Si O Si O O O O O Si Si O O O O O O O Si O O Si O O O O O Si O O O O Si O Si O Si O O Si O O O Si O O O Si O Si Si Si Si Si O O O O O O O O O Si Si Si Si O Si O Si O O O Hf O O O O O O O Hf Hf O O O O O Hf Hf O O O O O O Hf Hf O O Hf O Hf O O Hf Hf O Hf Hf O O Hf O Hf O O Hf O O O O O O Hf O Hf O O Hf O O O Hf O Hf Hf O O Hf Hf O O O Sm Ca Sm Ca O Sm Ca O Sm O O O O Ca O O", "tags": "111011001000011111000100110010101011101010011011010000000011000001111111212212121112222111212211112111111221122112221222212122221122111211222112111111111111111111", "positions_angstrom": [[1.785, 3.446, 11.961], [10.256, 4.63, 9.597], [1.276, 0.644, 9.306], [2.556, 7.418, 8.761], [4.005, 1.11, 14.13], [0.535, 1.166, 12.367], [2.048, 0.667, 7.934], [3.734, 3.728, 6.001], [1.297, 9.622, 9.883], [0.396, 8.59, 7.717], [4.088, 7.032, 8.411], [5.14, 9.681, 6.882], [4.251, 5.845, 7.324], [0.554, 1.614, 16.121], [4.743, 10.138, 13.974], [7.051, 4.32, 12.566], [0.119, 7.29, 9.87], [0.955, 5.79, 11.742], [7.866, 5.01, 7.612], [4.957, 4.532, 6.685], [5.914, 10.472, 8.084], [8.2, 10.478, 9.381], [1.022, 4.642, 8.574], [4.654, 8.32, 7.621], [8.867, 2.2, 13.52], [6.338, 8.893, 10.235], [7.579, 8.41, 7.912], [7.849, 2.363, 8.351], [1.919, 1.86, 11.875], [9.134, 9.117, 5.84], [3.123, 1.353, 12.793], [1.551, 3.405, 7.663], [7.064, 4.426, 9.929], [1.189, 8.236, 9.065], [8.798, 10.299, 12.534], [10.263, 5.924, 10.637], [4.56, 8.282, 12.129], [7.139, 3.821, 8.431], [3.56, 5.386, 12.108], [9.204, 5.132, 5.469], [2.293, 4.874, 11.347], [6.347, 9.361, 5.806], [3.873, 10.435, 6.209], [2.249, 4.864, 9.676], [9.419, 1.297, 12.328], [7.524, 7.031, 5.725], [6.487, 6.587, 11.627], [10.338, 1.314, 8.969], [2.306, 0.413, 6.351], [2.159, 1.502, 10.33], [7.704, 5.474, 6.063], [7.001, 9.549, 8.907], [0.225, 5.644, 5.856], [2.143, 3.384, 6.121], [7.676, 8.526, 6.287], [5.615, 3.677, 7.902], [6.231, 4.824, 5.657], [2.024, 1.841, 5.617], [4.821, 6.823, 9.8], [8.828, 1.943, 10.94], [0.423, 7.21, 5.4], [0.58, 5.734, 7.45], [1.295, 9.807, 5.685], [1.266, 4.502, 5.292], [0.193, 8.676, 6.125], [5.517, 7.702, 10.972], [7.333, 5.214, 11.303], [8.786, 1.465, 9.387], [8.877, 5.744, 11.41], [8.865, 9.078, 13.681], [9.595, 7.742, 13.29], [4.008, 8.645, 13.656], [9.153, 6.555, 21.648], [9.145, 2.552, 17.836], [7.403, 9.307, 23.422], [5.656, 8.018, 23.042], [2.543, 7.499, 18.269], [2.158, 4.035, 21.458], [5.332, 7.373, 18.622], [3.907, 1.625, 23.481], [6.726, 7.427, 16.422], [8.997, 7.946, 17.496], [5.423, 2.423, 18.019], [9.16, 2.776, 23.046], [0.405, 0.191, 21.948], [5.661, 4.027, 21.462], [0.409, 1.625, 23.475], [6.972, 4.575, 15.174], [0.361, 0.0, 19.8], [7.365, 5.26, 19.806], [9.154, 8.019, 23.041], [9.174, 9.18, 19.321], [3.901, 9.309, 23.416], [7.405, 6.867, 23.469], [7.423, 2.769, 19.592], [7.058, 1.725, 16.107], [7.569, 7.964, 19.58], [0.37, 2.798, 19.602], [7.405, 5.436, 21.942], [7.428, 6.543, 18.088], [7.406, 0.032, 19.821], [1.797, 10.223, 17.676], [5.82, 9.091, 19.363], [3.893, 4.762, 19.709], [0.383, 1.394, 18.089], [3.902, 6.869, 23.468], [3.905, 4.064, 23.414], [1.994, 4.066, 19.278], [7.467, 1.385, 18.086], [0.401, 9.31, 23.413], [3.904, 5.438, 21.942], [0.481, 6.702, 17.718], [9.183, 5.417, 17.838], [7.409, 1.623, 23.483], [3.906, 0.191, 21.954], [0.407, 4.066, 23.41], [5.77, 3.393, 16.061], [5.659, 9.277, 21.464], [2.156, 6.557, 21.644], [5.66, 2.773, 23.049], [2.158, 1.305, 21.66], [6.3, 10.003, 17.538], [5.655, 6.551, 21.652], [0.295, 7.978, 19.327], [2.153, 9.281, 21.458], [9.158, 4.03, 21.459], [2.158, 2.777, 23.044], [5.658, 1.302, 21.667], [7.764, 9.091, 16.312], [9.038, -0.008, 17.739], [9.156, 1.306, 21.662], [7.407, 0.188, 21.955], [0.424, 5.304, 19.793], [9.49, 9.729, 15.07], [3.944, 10.07, 19.615], [2.154, 8.021, 23.038], [0.945, 7.649, 16.07], [5.766, 3.964, 19.351], [0.404, 5.44, 21.936], [7.41, 4.063, 23.417], [9.149, 9.28, 21.462], [9.183, 3.96, 19.313], [2.045, 9.081, 19.309], [0.406, 6.87, 23.464], [0.446, 4.781, 14.692], [2.416, 8.916, 13.752], [1.206, 9.951, 15.472], [5.209, 5.422, 13.594], [8.843, 4.351, 14.069], [3.83, 0.863, 17.633], [3.09, 1.129, 15.447], [4.156, 6.514, 16.901], [1.07, 6.864, 13.92], [1.768, 5.061, 17.475], [1.86, 3.46, 15.779], [2.298, 2.47, 18.044], [4.058, 4.436, 15.63], [5.156, 2.236, 14.274], [7.323, 9.089, 14.275], [6.989, 0.93, 14.006], [4.353, 7.421, 14.67], [5.975, 4.96, 17.595]]}, "notes_on_the_results": {"known_limit": "Where our DFT code holds a lanthanide's 4f shell in the core, it uses pslibrary's PAW files with an added f projector. That projector was set by agreement with VASP, so a repeat in VASP isn't wholly independent. "}, "run_times": ["melt and quench of 2 cells with the learned potential PET-MAD, 64 runs (162 atoms): 2,143 to 5,808 s each on 4 vCPUs (AMD EPYC, Intel Xeon).", "r²SCAN relaxation in our DFT code, 128 runs (162 atoms): 126 to 911 s each on 16 vCPUs (AMD EPYC, Intel Xeon).", "HSE06 single point in our DFT code, 4 runs (162 atoms): 661 to 1,191 s each on 16 vCPUs (AMD EPYC, Intel Xeon)."]}